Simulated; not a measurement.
{"formula": "BaCa2Au2", "space_group": "I4/mmm", "property": "optical response and colour of a metal", "method": {"name": "r²SCAN", "program": "dft", "known_error": "In our tests on 21 metals, its reflectance near 633 nm missed the measured one by 4 percentage points in the median, but by 19 to 28 in copper, TiN and AuAl₂, and in an earlier test by 38 in VN."}, "notes": ["The spectrum is that of independent particles, without local fields or spin–orbit coupling. The free electrons' damping isn't calculated, but taken as 0.1 eV. The transitions between bands are smeared by 0.1 eV, and their lifetimes, which would smooth peaks and dips, are left out.", "A reflectance is a flat surface's at normal incidence, and the colour is that of its mirror reflection in daylight. They and ε are means over polarisations. The film is free-standing and has that mean ε, and the sunlight is AM1.5G. The sphere is far smaller than the wavelength, and a value for a range is a mean over photon energy.", "r²SCAN puts the filled d bands of Au too high, so any transitions from them begin too low, in a true metal by some tenths of an eV.", "The lowest plasmon is taken as the first energy at which ε₁ rises through zero with an ε₂ under 2, or under 5 if that zero is sharp. The strongest peak of energy loss can lie far higher."], "structure": {"cell": {"a": 4.833, "c": 13.344}, "sites": [["Ba", "2a", 0, 0, 0], ["Ca", "4d", 0, 0.5, 0.25], ["Au", "4e", 0, 0, 0.3912]], "relaxed_in": "r²SCAN", "starting_structure": "a calculated one from the Alexandria database"}, "values": {"unscreened_plasma_energy_of_free_electrons_eV": 3.42, "polarisation_of_plasmon_and_onset": "none, as they are those of the mean ε", "lowest_plasmon_eV": 3.15, "interband_onset_eV": null, "width_of_clear_window_above_plasmon_eV": 0.0, "reflectance_percent": {"450 nm": 66, "550 nm": 77, "633 nm": 72, "650 nm": 73}, "permittivity_at_633_nm": {"ε1": -11, "ε2": 7.9}, "interband_ε2": {"0.5 eV": 42, "0.75 eV": 42, "1 eV": 38, "1.25 eV": 31, "1.5 eV": 21, "2 eV": 7.5, "3 eV": 1.2, "5 eV": 7.2}, "plasmonic_quality_−ε1/ε2_at_633_nm": 1.4, "colour_CIELAB": {"L*": 89, "a*": -6, "b*": 8, "C*": 9}, "sunlight_absorbed_by_an_opaque_piece_percent": 32, "daylight_through_a_10_nm_film_percent": 53, "width_of_hyperbolic_range_eV": 0.0, "absorption_of_a_small_sphere_in_water_um2_per_um3": {"400 to 700 nm": 60, "700 to 1350 nm": 5.0}, "mean_interband_ε2_from_800_to_2500_nm": 35}, "ground_state": {"method": "r²SCAN", "program": "dft", "energy_above_hull_meV_per_atom": 77, "magnetic_order": "none"}, "notes_on_the_results": {"notes": ["The free electrons' plasma energy is 3.42 eV (3.4 across c and 3.5 along c). With the transitions between bands, the lowest plasmon lies at 3.15 eV, where the mean ε₁ rises through zero and ε₂, with the free electrons' part, is 1.5. By axis, the lowest plasmons are: 3.17 eV (a zero at 0.62 eV is too damped) across c and 3.12 eV along c.", "Up to 8 eV, the mean ε₂ of the transitions between bands has local peaks of 2.7 at 3.7 eV and 7.5 at 5.0 eV. It is already over 1 at 0.3 eV, the lowest energy that is looked at, so no onset is given. It is over 1 at the plasmon, so no clear window, in which it would stay under 1, opens there.", "At 633 nm, by axis, ε is −8.3 + 9.5i across c and −16 + 4.7i along c. Depending on the polarisation, it reflects 64% across c and 88% along c, a contrast of 23 points by the unrounded values.", "Between 0.5 and 5 eV, a small sphere of it in water absorbs with its most prominent peak at 2.74 eV, where its cross-section for each volume is 157 μm² per μm³ and ε is −4.0 + 1.7i for the polarisation that absorbs most. The sphere's plasmon needs ε₁ near −3.5 and a small ε₂.", "From 3.48 eV to 4.23 eV, ε₁ is negative for one polarisation and positive for another, and that is the widest of several such stretches. But to count as hyperbolic it has to be larger in size than ε₂ in both, and no such range is 0.05 eV wide. Within that stretch it comes nearest at 4.08 eV, where ε is 2.7 + 1.8i across c and −0.70 + 3.2i along c."]}, "run_times": {"this_property": ["r²SCAN single point with independent-particle optics (5 atoms, 400 k-points, 200-point k-mesh for the optics, 93 bands, k·p interpolation between the k-points): 73 s on 4 vCPUs (Intel Xeon)."]}}